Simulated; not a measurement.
{"formula": "La2HTe2F", "space_group": "P-6m2", "property": "Bader charges", "method": {"name": "r²SCAN, with Bader's analysis of the density", "program": "our DFT code", "known_error": "In our tests on over 100 crystals, our DFT code's and VASP's mean charges of an element differed by 0.01 e in the median, and by about 0.3 e at most, in perchlorates, where our DFT code's match a calculation with all the electrons."}, "notes": ["Sites are numbered by element in the order of the structure's list, and are given only where an element's atoms differ by 0.05 e or more.", "A Bader charge is not an oxidation state: in a salt it's usually smaller, and in an alloy it also counts how the atoms share the space.", "Our own script averages the atoms' charges, and gives any maximum of the density on a bond between two like atoms of a non-metal or metalloid to those atoms.", "The values leave out spin–orbit coupling.", "The remaining notes are on the crystal's structure and ground state.", "The gap in r²SCAN is typically 20 to 30% too narrow, by our tests.", "With spin–orbit coupling a gap in r²SCAN is usually too narrow, so it needn't be nearer the real one than the gap without."], "structure": {"cell": {"a": 4.285, "c": 8.952}, "sites": [["La", "1a", 0, 0, 0], ["La", "1d", "1/3", "2/3", 0.5], ["H", "1b", 0, 0, 0.5], ["Te", "2i", "2/3", "1/3", 0.2549], ["F", "1c", "1/3", "2/3", 0]], "relaxed_in": "r²SCAN", "starting_structure": "a calculated one from the Open Quantum Materials Database"}, "values": {"mean_charges_e": {"La": 1.88, "H": -0.63, "Te": -1.14, "F": -0.84}, "charges_of_unlike_sites_e": {"La1": 1.99, "La2": 1.76}, "mean_basin_volumes_Å3": {"La": 21.2, "H": 9.6, "Te": 39.0, "F": 12.5}}, "ground_state": {"method": "r²SCAN", "program": "our DFT code", "energy_above_hull_meV_per_atom": 11, "magnetic_order": "none"}, "run_times": {"this_property": ["Our DFT code, r²SCAN single point with Bader charges (6 atoms, 405 k-points): 17 s on 4 vCPUs (Intel Xeon)."]}}